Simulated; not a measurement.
{"formula": "ScOCl", "space_group": "Pmmn", "property": "lattice thermal conductivity", "of": {"temperature_K": 600}, "method": {"name": "the phonons' Boltzmann equation with three-phonon, four-phonon and isotope scattering, and wave-like tunnelling between branches, on forces from r²SCAN+rVV10", "program": "The DFT code, phono3py 4.13 and FourPhonon 1.3, with our own scripts for the force constants", "known_error": "In our test of r²SCAN+rVV10 near 300 K on 14 crystals of layers or chains, and none of molecules, it was typically a factor of 1.4 from the measured value, and mostly too high."}, "notes": ["The crystal is taken as perfectly ordered, and any mixing of its elements on one kind of site, as in a solid solution, would usually lower the conductivity, and greatly if their masses differ widely.", "The conductivity is a mean over directions, for the perfect lattice as it is at 0 K, whether or not that survives to this temperature.", "The force constants were fitted to the forces in 156 randomly displaced supercells, with Born charges found by perturbation theory with r²SCAN.", "The strongest bonds set the cubic forces' share, which says little of a loosely held atom.", "The carriers' medians are weighted by the heat that each mode carries, and that of the free path needn't be the product of the other two. These medians follow whichever modes still carry the heat, so more scattering can raise them.", "Branches are counted from the lowest at each wavevector.", "The phonons' mesh has 1,995 wavevectors, and a listed mode's share of the heat is that of all its equivalent wavevectors together. The modes nearest Γ also stand for the longer waves that the mesh misses, so their shares, and those of the lowest frequencies, depend on the mesh. The four-phonon rates are sampled at random, so the lifetime and share of a mode that is scattered mostly that way can be far off.", "Tunnelling between branches is in the conductivity, and is left out of the shares of the heat and of the medians.", "The grains' walls are taken to scatter every phonon.", "Wavevectors q are in the reciprocal axes of the conventional cell.", "The remaining notes are on the crystal's structure and ground state.", "The gap in r²SCAN+rVV10 is typically 20 to 30% too narrow, by our tests."], "caution": "Some of these results are doubtful; see the notes after them.", "values": {"conductivity_W_per_m_K": 3.9, "conductivity_by_axis_W_per_m_K": {"a": 6.2, "b": null, "c": null}, "isotopically_pure_conductivity_W_per_m_K": 4.0, "conductivity_in_100_nm_grains_W_per_m_K": 3.4, "frequency_below_which_heat_is_carried_in_100_nm_grains_cm-1": {"50%": 145, "90%": 450}, "percent_of_heat_by_the_lowest_three_branches_in_100_nm_grains": 38, "lattice_thermal_diffusivity_mm2_per_s": 1.8, "isochoric_heat_capacity_MJ_per_m3_K": 2.13, "heat_carriers": {"median_free_path_nm": 4.7, "median_speed_km_per_s": 3.4, "median_lifetime_ps": 1.5, "percent_of_heat_capacity_that_carries_half_the_heat": 5.5}, "frequency_below_which_heat_is_carried_cm-1": {"50%": 128, "90%": 435}, "percent_of_heat_by_frequency_cm-1": {"0 to 100": 39, "100 to 200": 31, "200 to 300": 8, "300 to 400": 8, "400 to 500": 9, "500 to 600": 3, "over 600": 2}, "percent_of_heat_by_branch": {"1": 10, "2": 14, "3": 22, "4": 11, "5": 10, "6": 4, "7 to 18": 29}, "modes_that_carry_the_most_heat": [{"branch": 2, "at": "q = (0, 1/15, 0)", "equivalent_wavevectors": 2, "frequency_cm-1": 26, "speed_km_per_s": 4.4, "lifetime_ps": 57, "percent_of_heat": 2.2}, {"branch": 3, "at": "q = (1/19, 0, 0)", "equivalent_wavevectors": 2, "frequency_cm-1": 38, "speed_km_per_s": 7.4, "lifetime_ps": 20, "percent_of_heat": 1.8}, {"branch": 2, "at": "q = (1/19, 0, 1/7)", "equivalent_wavevectors": 4, "frequency_cm-1": 26, "speed_km_per_s": 4.0, "lifetime_ps": 35, "percent_of_heat": 1.8}, {"branch": 2, "at": "q = (0, 1/15, 1/7)", "equivalent_wavevectors": 4, "frequency_cm-1": 29, "speed_km_per_s": 4.1, "lifetime_ps": 29, "percent_of_heat": 1.6}, {"branch": 2, "at": "q = (1/19, 0, 0)", "equivalent_wavevectors": 2, "frequency_cm-1": 23, "speed_km_per_s": 4.3, "lifetime_ps": 50, "percent_of_heat": 1.6}, {"branch": 3, "at": "q = (1/19, 1/15, 1/7)", "equivalent_wavevectors": 8, "frequency_cm-1": 53, "speed_km_per_s": 5.3, "lifetime_ps": 8.4, "percent_of_heat": 1.4}, {"branch": 3, "at": "q = (1/19, 0, 1/7)", "equivalent_wavevectors": 4, "frequency_cm-1": 40, "speed_km_per_s": 6.8, "lifetime_ps": 8.0, "percent_of_heat": 1.2}, {"branch": 2, "at": "q = (1/19, 1/15, 1/7)", "equivalent_wavevectors": 8, "frequency_cm-1": 34, "speed_km_per_s": 3.7, "lifetime_ps": 10, "percent_of_heat": 0.8}], "heat_capacity_weighted_anharmonic_linewidth_percent_of_frequency": 5.9, "that_linewidth_without_four_phonon_scattering_percent": 2.7, "cubic_forces_at_classical_thermal_displacements_percent_of_harmonic": 22, "four_phonon_percent_of_heat_carrying_phonons_scattering": 31, "tunnelling_percent_of_conductivity": 7}, "structure": {"origin_choice": 2, "cell": {"a": 3.46, "b": 3.941, "c": 8.097}, "sites": [["Sc", "2a", 0.25, 0.25, 0.1162], ["O", "2b", 0.25, 0.75, 0.0384], ["Cl", "2b", 0.25, 0.75, 0.6606]], "relaxed_in": "r²SCAN+rVV10", "starting_structure": "a calculated one from the Materials Cloud three-dimensional crystals database, as copied in the data set Massive Atomic Diversity"}, "ground_state": {"method": "r²SCAN+rVV10", "program": "dft", "energy_above_hull_meV_per_atom": 18, "magnetic_order": "none"}, "notes_on_the_results": {"notes": ["The lowest value by direction isn't settled, since much of it is tunnelling between modes, which this method overestimates across weakly bound layers or chains. So only the highest counts as a value.", "The conductivity would be 77% higher without four-phonon scattering, and unchanged in the relaxation-time approximation. The rise without four-phonon scattering is more than those collisions' share suggests, partly since it rests on modes with little other scattering, which are sampled coarsely.", "Our own correction for the longest sound waves, which phono3py's mesh samples poorly, gives 6% of the conductivity.", "Tunnelling isn't calculated again for the mean values without four-phonon scattering, with one isotope of each element and in grains, but is held at 0.29 W/(m K).", "By the fitted force constants, the lowest optical mode at Γ is 78 cm⁻¹, moving the atoms mostly along b, with 100% of its kinetic energy on Cl; and the lowest mode of the waves that double the cell, at q = (0, 0, 1/2), is 29 cm⁻¹, moving the atoms mostly along b, with 58% of its kinetic energy on Sc, 22% on Cl and 21% on O. Under 40 cm⁻¹ the fit can be off by tens of cm⁻¹, and can hide a weak instability.", "At 600 K its phonons are strongly damped. Heat then also shifts their frequencies, which is left out, and can change the value by a third or more.", "A separate calculation of its harmonic spectrum, by frozen waves, found no imaginary mode at its own wavevectors.", "The remaining notes are on the crystal's structure and ground state.", "The crystal lies 18 meV per atom above another structure of this formula, one built by analogy with a form of YOCl, in space group R-3m."]}, "run_times": {"this_property": ["Drawing of randomly displaced supercells: 1 s on 4 vCPUs (AMD EPYC).", "r²SCAN+rVV10 single point, 152 runs: from 7 s (18 atoms, 12 k-points) to 20 s (30 atoms, 8 k-points) on 4 vCPUs (AMD EPYC), summing to 32 min.", "r²SCAN+rVV10 single point, 8 runs (30 atoms, 12 k-points): 5 to 10 s each on 16 vCPUs (AMD EPYC), summing to 69 s.", "r²SCAN DFPT permittivity and Born charges with their ground state (6 atoms, 80 k-points, further k-points of its own for the field's response): 16 s on 4 vCPUs (AMD EPYC).", "phono3py and FourPhonon, phonon Boltzmann transport with three-phonon scattering and randomly sampled four-phonon processes, after a fit of force constants to given forces (6 atoms, 1,995 three-phonon q-points): 4.2 min on 16 vCPUs (AMD EPYC).", "Together these used 3.5 vCPU-hours."]}}